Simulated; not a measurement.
{"formula": "Nb3Ir", "space_group": "Pm-3n", "property": "surface energy and work function", "of": {"face": "(1 0 0)", "termination": "half a plane of Nb, with Nb2Ir at 1.29 Å beneath it as cut"}, "method": {"name": "r²SCAN on a slab", "program": "dft", "known_error": "In our r²SCAN tests, work functions were 0.2 eV too low on average and up to 0.7 (37 faces of 16 crystals), and five elements' mean surface energies within 21% of measurement; compounds' are untested."}, "notes": ["The surface stress is rough: in our test on one face of a metal, it went from 0.8 to 1.9 N/m with the mesh and the thickness.", "The cut leaves half of one plane on each side, and a face that ends in a whole plane can have very different values.", "The cut breaks 33.9 Nb–Nb (2.57 to 3.15 Å) and 22.6 Nb–Ir (2.88 Å) bonds per nm², for the two new faces together.", "The slab is bare and stoichiometric. A learned potential (PET-OMat) chose its cut and starting positions, from which r²SCAN relaxed it. A reconstruction may have been missed, and no other thickness was tried.", "The values leave out spin–orbit coupling."], "structure": {"cell": {"a": 5.149}, "sites": [["Nb", "6c", 0.25, 0, 0.5], ["Ir", "2a", 0, 0, 0]], "relaxed_in": "r²SCAN", "starting_structure": "a measured one from the Crystallography Open Database", "slab": {"atoms": 48, "thickness_A": 15.4, "surface_cell": {"a": 7.28, "b": 7.28, "gamma": 90.0}}}, "values": {"surface_energy_J_per_m2": 2.8, "work_function_eV": 4.1, "tensile_surface_stress_averaged_over_directions_N_per_m": 3.0, "outer_atoms_move_out_from_slab_middle_A": {"Nb": -0.17}}, "ground_state": {"method": "r²SCAN", "program": "dft", "energy_above_hull_meV_per_atom": 0, "magnetic_order": "none"}, "notes_on_the_results": {"notes": ["Another cut of this face gives 2.76 J/m², as the mean of its two sides.", "Another cut of this face gives 2.79 J/m², as the mean of its two sides."]}, "run_times": {"this_property": ["The learned potential PET-OMat, first guess at the structure, which DFT may not use (8 atoms): 9 s on 4 vCPUs (AMD EPYC).", "The learned potential PET-OMat, screening and relaxations of candidate slabs, 3 runs (at most 112 atoms): from 30 s (1 face) to 84 s (8 faces) on 16 vCPUs (Intel Xeon), summing to 2.4 min.", "r²SCAN relaxation in a fixed cell, 7 runs (cell with vacuum): from 2.3 min (32 atoms, 25 k-points, 6 steps) to 16 min (64 atoms, 15 k-points, 7 steps) on 16 vCPUs, summing to 52 min.", "r²SCAN single point, 11 runs: from 18 s (16 atoms, 832 k-points) to 6.1 min (64 atoms, 40 k-points, cell with vacuum) on 16 vCPUs, summing to 20 min.", "r²SCAN single point, 3 runs (8 atoms): from 21 s (1,573 k-points) to 60 s (1,408 k-points) on 4 vCPUs (AMD EPYC), summing to 2.1 min.", "Together these used 20 vCPU-hours.", "These runs were for 7 cuts of its faces together."]}}